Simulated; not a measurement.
{"formula": "Y2MnGaC", "space_group": "P4/mmm", "property": "magnetic ordering temperature, exchange couplings and magnons", "method": {"name": "r²SCAN linear response, with a classical Monte Carlo", "program": "The DFT code and UppASD 6.0.2"}, "notes": ["The spins are turned slightly, with all the electrons free to relax, and the energy is mapped on E = −Σ J e·e over pairs of unit vectors, so a positive J favours parallel spins.", "The model leaves out anisotropy, which can hold a collinear order against a small gain.", "The Curie–Weiss temperature is much rougher than an ordering temperature, and can have the wrong sign where couplings compete.", "A coupling's neighbours are the number of such pairs that an atom of its first site has, on average.", "The remaining notes are on the crystal's structure and ground state.", "r²SCAN can give a metal moments that are too large, or that the real one lacks, and can choose the wrong order."], "caution": "Some of these results are doubtful; see the notes after them.", "values": {"neel_temperature_K": null, "mean_field_temperature_K": null, "curie_weiss_temperature_K": -830, "model_keeps_the_order": false, "magnon_bandwidth_meV": null, "mean_spins_with_what_they_induce_μB": {"Mn": 3.38}, "chief_couplings": [{"pair": "Mn–Mn", "distance_Å": 3.95, "neighbours": 2, "spins": "opposed", "J_meV": -88.9}, {"pair": "Mn–Mn", "distance_Å": 4.93, "neighbours": 4, "spins": "parallel", "J_meV": 20.5}, {"pair": "Mn–Mn", "distance_Å": 6.31, "neighbours": 8, "spins": "opposed", "J_meV": -7.3}, {"pair": "Mn–Mn", "distance_Å": 6.97, "neighbours": 4, "spins": "parallel", "J_meV": -6.2}, {"pair": "Mn–Mn", "distance_Å": 8.01, "neighbours": 8, "spins": "opposed", "J_meV": -4.3}, {"pair": "Mn–Mn", "distance_Å": 11.01, "neighbours": 8, "spins": "parallel", "J_meV": -4.8}]}, "structure": {"cell": {"a": 4.925, "c": 3.946}, "sites": [["Y", "2e", 0, 0.5, 0.5], ["Mn", "1a", 0, 0, 0], ["Ga", "1c", 0.5, 0.5, 0], ["C", "1b", 0, 0, 0.5]], "relaxed_in": "r²SCAN", "starting_structure": "a calculated one from the Alexandria database"}, "ground_state": {"method": "r²SCAN", "program": "dft", "energy_above_hull_meV_per_atom": null, "magnetic_order": "antiferromagnetic"}, "notes_on_the_results": {"notes": ["In this calculation it is a metal.", "All of one atom's couplings add up to: Mn +289 meV. In such a sum each counts as positive where it favours this order. The model fades them out between 12 and 24 Å, and each sum is of the faded ones, though the chief couplings are given whole. In the model, parallel spins lie 252 meV per spin above this order, with the structure held.", "Cooled in UppASD, the model ends in a spiral or canted state, 0.41 meV per spin below this order. That gain is 0.3% of the cooled state's energy. In that state the Mn–Mn pairs at 4.93 Å that are parallel in this order have a mean cosine of +0.86, and the Mn–Mn pairs at 11.01 Å that are parallel in this order have a mean cosine of +0.36.", "In a classical Monte Carlo (UppASD) the cooled state orders at 523 K, against 1120 K in mean field. Since that state isn't the collinear order that was calculated, neither of its temperatures is given as a value. Couplings from small turns may not hold so far from the calculated order, so they suggest only that turning some spins would lower it.", "The response is on a k-mesh of 500 points, with a smearing of 0.1 eV.", "A metal's distant couplings converge slowly. In our test on 142 metals of up to 16 atoms, by the force theorem, a k-mesh 1.5 times as fine, with the couplings faded out by 36 Å, changed the mean-field temperature by a median 1%. It changed those stiffnesses and magnon speeds that we would give as values by a median 3%, and one in ten by over 14%, and it reversed the order's stability against small turns in 9 of the metals.", "The remaining notes are on the crystal's structure and ground state.", "The energy above the hull isn't given, since it didn't pass our checks."]}, "run_times": {"this_property": ["r²SCAN single point (10 atoms, 72 k-points, spin-polarised, light settings): 14 s on 4 vCPUs (Intel Xeon).", "r²SCAN single point with exchange couplings (10 atoms, 500 k-points, spin-polarised): 11 min on 8 vCPUs (Intel Xeon).", "UppASD, classical Heisenberg Monte Carlo temperature scan with the model's ground state (2 spins and 592 couplings per cell, supercells of some thousands of spins): 4.8 min on 2 vCPUs (AMD EPYC).", "Together these used 98 vCPU-minutes."]}}